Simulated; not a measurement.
{"formula": "MgTiAu4", "space_group": "P4/mmm", "property": "magnetic moments under pressure", "method": {"name": "r²SCAN, from cells of slightly less and more volume with the shape and atoms relaxed, at 0 K", "program": "dft", "known_error": "In our tests of r²SCAN on three strongly magnetic metals, the net moment's fall with pressure was within 12% of the measured one in two of them, but three times too small in YFe₂, and in 29 crystals whose d ln m/d ln V was 1 or more, another meta-GGA found no magnetic order in half, and typically differed by a factor of two in the rest."}, "notes": ["The values leave out spin–orbit coupling."], "caution": "The crystal's structure or ground state is in some doubt; see the notes after the results.", "values": {"log_moment_slope_with_log_volume": 4.28, "hydrostatic_bulk_modulus_GPa": 129}, "structure": {"cell": {"a": 3.429, "c": 8.78}, "sites": [["Mg", "1a", 0, 0, 0], ["Ti", "1d", 0.5, 0.5, 0.5], ["Au", "2g", 0, 0, 0.3422], ["Au", "2h", 0.5, 0.5, 0.1627]], "relaxed_in": "r²SCAN", "starting_structure": "a calculated one from the Alexandria database"}, "ground_state": {"method": "r²SCAN", "program": "dft", "energy_above_hull_meV_per_atom": 55, "magnetic_order": "antiferromagnetic"}, "notes_on_the_results": {"notes": ["With 2% less and more volume (steps of 0.02 in ln V), and the shape and atoms relaxed, in the same magnetic order, the pressure changes by +2.72 and −2.46 GPa, which is a bulk modulus of 129 GPa. Each 1% of volume changes a by 0.39% and c by 0.22%.", "The integral of the spin density's size, which is 0.17 μB per atom, changes by −9.02% when squeezed and by +8.11% when stretched, so d ln m/d ln V is 4.28.", "The remaining notes are on the crystal's structure and ground state.", "The crystal lies 55 meV per atom above another structure of this formula, one built by analogy with a form of MgPdAu₄, in space group Cmmm.", "Only some starts reach its moments, and DFT often gives such a metal moments that the real one lacks, so this one's may not be real."]}, "run_times": {"this_property": ["r²SCAN relaxation in a fixed cell, 7 runs (12 atoms, 392 k-points, spin-polarised): from 8 s (1 step) to 54 s (3 steps) on 16 vCPUs, summing to 2.6 min."]}}